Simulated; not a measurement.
{"formula": "La3NiPd2Sn3", "space_group": "P-62m", "property": "electric field gradients and quadrupole couplings", "method": {"name": "r²SCAN", "program": "our DFT code", "known_error": "In our tests on 74 crystals, 83 quadrupole couplings of various elements lay typically 10% from the measured ones, and within 25% four times in five, though small ones can be far off."}, "notes": ["The gradients are for atoms at rest. Vzz is the tensor's principal value of largest size. A coupling is the size of eQVzz/h, for the isotope's tabulated quadrupole moment Q (Stone, IAEA, INDC(NDS)-0833, 2021).", "Spin–orbit coupling is left out, which can move the gradients at and beside Sn. In our tests it moved some heavy elements' by next to nothing, and Bi's in Bi₂Se₃ by over half.", "The gradient at Pd is what is left of large parts that cancel. In our repeats of gradients over 0.3 × 10²¹ V/m² that passed our other checks, our DFT code's and VASP's sizes differed by over a quarter at 3 of 36 sites of Pd and 12 of 55 of Pt.", "The gradient at Ni is less sure than the known error says. In our repeats of gradients over 0.3 × 10²¹ V/m² that passed our other checks, our DFT code's and VASP's sizes differed by over a quarter at 17 of 48 sites of Ni and 12 of 44 of Ir, against 4% of all others."], "caution": "Some of these results are doubtful; see the notes after them.", "structure": {"cell": {"a": 7.684, "c": 4.119}, "sites": [["La", "3f", 0.4117, 0, 0], ["Ni", "1a", 0, 0, 0], ["Pd", "2d", "1/3", "2/3", 0.5], ["Sn", "3g", 0.7619, 0, 0.5]], "relaxed_in": "r²SCAN", "starting_structure": "a calculated one from the Open Quantum Materials Database"}, "values": {"sites": {"La": {"Vzz_1e21_V_per_m2": -2.71, "asymmetry": 0.66, "Vzz_axis": "along c", "isotope": "139La", "quadrupole_coupling_size_MHz": 13.5, "highest_NQR_line_MHz": 2.76}, "Ni": {"Vzz_1e21_V_per_m2": 3.08, "asymmetry": 0.0, "isotope": "61Ni", "quadrupole_coupling_size_MHz": 12.1, "highest_NQR_line_MHz": 6.03}, "Pd": {"Vzz_1e21_V_per_m2": 15.2, "asymmetry": 0.0, "isotope": "105Pd", "quadrupole_coupling_size_MHz": 242, "highest_NQR_line_MHz": 72.7}, "Sn": {"Vzz_1e21_V_per_m2": 9.12, "asymmetry": 0.04}}}, "ground_state": {"method": "r²SCAN", "program": "our DFT code", "energy_above_hull_meV_per_atom": 0, "magnetic_order": "none"}, "notes_on_the_results": {"notes": ["At Ni, Pd and Sn, a coarser mesh of k-points may change the gradient by up to a quarter, or by 0.04 × 10²¹ V/m² where it is small."]}, "run_times": {"this_property": ["Our DFT code, r²SCAN single point with electric field gradients (9 atoms, 2,420 k-points): 35 s on 16 vCPUs (AMD EPYC).", "Our DFT code, r²SCAN single point with electric field gradients (9 atoms, 1,296 k-points): 56 s on 4 vCPUs (AMD EPYC).", "Together these used 13 vCPU-minutes."]}}